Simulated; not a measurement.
{"formula": "HoPO4", "space_group": "I4_1/amd", "property": "relaxed structure and formation energy", "method": {"name": "r²SCAN", "program": "our DFT code", "known_error": "On compounds of trivalent lanthanides with 4f in the core in our tests, it missed measured volumes by 1.5% and five formation enthalpies by 0.1 eV per atom on average. Its competing phases and elements may have used one too. Put on one zero, their energies agreed within 0.13 meV per atom in nine of ten, but about one magnetic run in fifty ended in another state."}, "notes": ["A learned potential took the relaxation's first steps, and DFT finished it. No distortion of lower symmetry was looked for, except any that an order of spins or orbitals brings, so the crystal may be unstable against one.", "The hull is built from a list of measured and predicted phases of these elements, in the same method. Most of those were relaxed by a learned potential and then loosely by DFT, which in a few left the potential's cell as it was.", "Ho is calculated as trivalent, with its 4f electrons held in the core, so their moment and levels are left out. Its PAW file is pslibrary's, regenerated with an added f projector that was set by agreement with VASP.", "The gap in r²SCAN is usually too narrow, but the 4f levels that are left out, above all Pr's and Tb's, can really lie inside a wide gap, and make the real one narrower still."], "structure": {"origin_choice": 2, "cell": {"a": 6.862, "c": 5.993}, "sites": [["Ho", "4a", 0, 0.75, 0.125], ["P", "4b", 0, 0.25, 0.375], ["O", "16h", 0, 0.0746, 0.2146]], "relaxed_in": "r²SCAN", "before_relaxation": {"source": "a measured one from the Crystallography Open Database", "space_group": "I4_1/amd", "origin_choice": 2, "cell": {"a": 6.877, "c": 6.018}, "sites": [["Ho", "4a", 0, 0.75, 0.125], ["P", "4b", 0, 0.25, 0.375], ["O", "16h", 0, 0.0757, 0.2165]]}}, "values": {"formation_energy_eV_per_atom": -3.329, "energy_above_hull_meV_per_atom": 0, "band_gap_eV": 6.88, "gap_is_direct": false, "least_direct_gap_eV": 6.91, "density_g_per_cm3": 6.12, "volume_Å3_per_atom": 11.76, "magnetic_order_without_4f_moments": "none", "dimensions_of_bonding": 3, "is_polar": false, "nearest_neighbours_Å": {"P–O": 1.54, "Ho–O": 2.29}, "neighbours": {"Ho": "8 O (4 at 2.29 and 4 at 2.36 Å) [distorted HoO₈ triangular dodecahedron]", "P": "4 O at 1.54 Å", "O": "1 P at 1.54 Å and 2 Ho at 2.29 and 2.36 Å"}, "shortest_distances_of_other_pairs_Å": {"Ho–Ho": 3.74}, "lowest_mixture_of_other_formulas": [{"formula": "Ho2P4O13", "space_group": "C222_1", "share_of_atoms": 0.792, "formation_energy_eV_per_atom": -2.92, "structure_is_from": "the Materials Project"}, {"formula": "Ho2O3", "space_group": "Ia-3", "share_of_atoms": 0.208, "formation_energy_eV_per_atom": -3.938, "structure_is_from": "the Materials Project"}], "energy_above_that_mixture_meV_per_atom": -197}, "measured": ["Measured at an unlisted temperature: a = 6.877 Å and c = 6.018 Å (Ni et al., American Mineralogist 80, 21, 1995; COD 9001657). The relaxed volume is 0.8% smaller. In the measured cell, the relaxed fractional coordinates put every atom within 0.02 Å of its measured place.", "The measured enthalpy of formation is −3.406 eV per atom, at 298 K, by oxide-melt solution calorimetry, taken here to be of the form with space group I4_1/amd (quoted by Gysi et al., Chemical Geology, 2021). Measured enthalpies take phosphorus as white or red, and white lies well above the black form that is calculated.", "The measured bulk modulus is 152 GPa, at room temperature, by x-ray diffraction under pressure, on a single crystal (Gomis et al., arXiv:1705.10721, 2017).", "The measured isotropic Young's modulus is 170 GPa, on a sintered polycrystal (Hikichi et al., Phosphorus Research Bulletin, 1998).", "The measured isotropic Poisson's ratio is 0.299, on a sintered polycrystal (Hikichi et al., Phosphorus Research Bulletin, 1998).", "The measured pressure of the first change of structure is 18.8 GPa, to a monoclinic phase, perhaps of the monazite type, at room temperature, by x-ray diffraction, on a single crystal (Gomis et al., arXiv:1705.10721, 2017).", "The measured heat capacity is 17.02 J/(K·mol of atoms), at 298 K, by adiabatic calorimetry (assessed by Gysi et al., Chemical Geology, 2021).", "The measured mean linear thermal expansion is 6.2 × 10⁻⁶/K, a mean over that range, from 293 to 1,273 K, on a sintered polycrystal (Hikichi et al., Phosphorus Research Bulletin, 1998).", "The measured highest Raman-active phonon that isn't an LO mode is 1057 cm⁻¹, the highest Raman-active mode, at room temperature, by Raman scattering (quoted by Barros de Oliveira, thesis, 2012).", "A measured enthalpy of formation is usually for about 298 K, and from the elements in their standard states. It includes zero-point motion and the heat that the compound and its elements take up from 0 K, which a calculated formation energy leaves out.", "Measured: formation enthalpy -1972 kJ/mol, or -3.406 eV/atom (powder, 298.15 K, oxide-melt solution calorimetry).", "Measured: formation enthalpy -1972 kJ/mol (powder, 298.15 K, oxide-melt solution calorimetry).", "Measured: volume 11.86 Å³/atom (diffraction)."], "notes_on_the_results": {"notes": ["The formation energy is relative to hcp Ho (with weak ferromagnetic 5d moments in r²SCAN; another order or stacking of that metal may lie slightly lower), black P (measured enthalpies start from red P or else from white P, which lies higher) and O₂ molecules.", "Learned potentials relaxed some other structures of this formula and put them higher, and DFT didn't calculate them, so one may still be lower. The nearest are in space groups P2_1/c and P6_422, and are estimated to lie about 45 and 55 meV per atom higher.", "The relaxed crystal is itself among the listed phases, one from the Materials Project, and the Materials Project or the COD lists a sample in its space group.", "Formation energies here have false steps from one lanthanide to the next. In our tests against measurement, and relative to La₂O₃, the sesquioxides in plain r²SCAN are bound too weakly by 0.4 eV for each Pr, 0.25 for Nd and 0.1 for Sm, and too strongly for Tb to Tm. The steps are smaller in alloys. The energy above the hull mostly cancels these steps. These calculations overstate the lanthanides' contraction. In our r²SCAN tests against measured cells, insulators' volumes were typically 2% too large with Pr or Nd and 1 to 2% too small with Dy to Tm, against 0.5% too large with Y, La or Lu.", "No moments survive from a start with parallel spins.", "The band gap is indirect, from Γ to a point near k = (0.34, 0.34, 0). The least direct gap lies at Γ. Here k is in the reciprocal axes of the conventional cell."]}, "run_times": {"relaxation_and_ground_state": ["Our DFT code, r²SCAN single point, 2 runs (12 atoms): 17 s (256 k-points) and 20 s (4×4×4 k-mesh, spin-polarised) on 4 vCPUs (Intel Xeon).", "Our DFT code, r²SCAN relaxation (12 atoms, 4×4×4 k-mesh, 6 steps): 21 s on 4 vCPUs (Intel Xeon).", "Our DFT code, r²SCAN single point with band energies, 2 runs (12 atoms, 4×4×4 k-mesh): 12 s (bands at 10 k-points) and 17 s (bands at 50 k-points) on 4 vCPUs (Intel Xeon).", "Together these used 5.8 vCPU-minutes."]}}